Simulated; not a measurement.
{"subject": "Segregation of Cu in place of Al to the coincidence interface of Al3Sc(111) with Ti(0001)", "series": ["Guests in place of Al at the coincidence interface of Al3Sc(111) with Ti(0001), in which the guest changes", "Cu in place of Al at the interfaces of Al3Sc (L12), in which the other material or the faces that meet changes"], "method": "Plane-wave PAW r²SCAN, at a cutoff of 450 eV, with no spin–orbit coupling, zero-point energy or entropy. The periodic cell has 120 sites and one guest for every 0.87 nm² of the interface, 10.0 Å from its images. Its size is fixed, and its second interface, whose atoms are held, is 14.2 Å away across the Al3Sc. The learned potential PET-MAD proposed forms at the interface from 24 starts. r²SCAN relaxed 2 of those forms, mostly the likeliest to be lowest. The perfect crystal, in a cell of 108 sites, was searched likewise. Throughout, the perfect crystal included, the guest replaces one Al atom. It may prefer another sort of site, which isn't compared here. A guest beside a vacancy wasn't tried, and a large one may lie lower there. Nor was it tried on the sites of the Ti or inside that, where it may lie lower. Relaxations ran to 0.015 eV/Å, looser than the program's default, on 4 k-points with a Gaussian smearing of 0.25 eV. Each energy is a single point on 27 k-points, at a smearing of 0.15 eV, with a search for lower electronic states, extrapolated to no smearing. In those the program solves a few k-points and interpolates to the rest, which isn't its default, and the search's trials take a coarser mesh. The other cells' meshes are about as dense. The other methods are such single points on r²SCAN's lowest structures, scaled to their own volume of Al3Sc: PBEsol (360 eV, lengths × 0.9961) and RPBE (360 eV, lengths × 1.0128). Neighbours are an element's atoms up to 1.25 times as far as its nearest. A Bader charge is left out where the program warned that the basins are ill-defined. A segregation energy is a form's energy less that of the guest's lowest form in the perfect crystal, so a negative one means that the interface binds it. Whether the guest would dissolve or precipitate isn't tested.", "known_errors": "In our tests on 6 cases at interfaces, twice the area moved the lowest segregation energy by 0.04 eV on average (8% of the mean size, and at most 0.11 eV), and the change in the work of separation by 0.07 eV on average (8% of the mean size, and at most 0.18 eV). Harder searches on other potentials found a form over 0.05 eV lower, in the bulk or at the interface, in none of 20 random cases, and on the faces in 4 of 20. None of those tests had a compound wire or SiO2. ", "lab_check": "Too few measurements could be compared to pass or fail our segregation energies at interfaces. Against the only one, a loosely measured enthalpy at Al's interface with Al₂O₃, r²SCAN bound the guest too weakly, by 57% of the measured size.", "clean_interface": {"method": "r²SCAN", "surface_cells_of_wire_and_partner": [1, 4], "angle_between_their_shortest_lattice_vectors_deg": 0.0, "wire_strain_percent": 0, "partner_principal_strains_percent": [-1.6, -1.6], "wire_thickness_A": 14.2, "partner_thickness_A": 9.5, "wire_atoms_in_a_full_layer": 12, "wire_atoms_added_at_the_interface": 0, "wires_outer_layers": [{"atoms": 12, "spacing_from_the_partners_first_layer_A": 2.37}], "pairs_across_the_interface": {"Al-Ti": {"shortest_A": 2.79, "within_3.37_A": {"pairs_per_nm2": 31.1, "mean_A": 2.86}}, "Sc-Ti": {"shortest_A": 3.02, "within_3.96_A": {"pairs_per_nm2": 10.4, "mean_A": 3.02}}}, "work_of_separation_J_m2": 3.39, "work_of_parting_one_layer_within_the_wire_J_m2": 2.6, "found_by": "learned potentials' searches over translations and the number of the wire's formula units, with the lowest forms relaxed in r²SCAN. The orientation and termination were chosen, and the interface was kept sharp."}, "in_the_perfect_crystal": [{"form": "in place of Al", "r²SCAN": {"site_without_the_guest": {"neighbours": "4 Sc at a mean 2.89 Å and 8 Al at a mean 2.89 Å", "Voronoi_volume_A3": 17.1}, "guest_to_neighbours_A": {"Al": [2.82, 2.82, 2.82, 2.82, 2.82, 2.82, 2.82, 2.82], "Sc": [2.92, 2.92, 2.92, 2.92]}, "guest_Voronoi_volume_A3": 16.4, "largest_move_of_the_host_A": 0.07, "guest_Bader_charge_e": -0.93}}], "at_the_interface": [{"form": "in place of Al, 3.6 Å from the plane", "such_places_per_nm2": 10.37, "r²SCAN": {"site_without_the_guest": {"neighbours": "4 Sc at a mean 2.88 Å and 8 Al at a mean 2.90 Å", "Voronoi_volume_A3": 17.1}, "guest_to_neighbours_A": {"Al": [2.78, 2.78, 2.83, 2.83, 2.86, 2.87, 2.87, 2.87], "Sc": [2.83, 2.92, 2.92, 2.93]}, "guest_Voronoi_volume_A3": 16.5, "largest_move_of_the_host_A": 0.08, "segregation_energy_eV": 0.25}}, {"form": "in place of Al, 1.2 Å from the plane", "such_places_per_nm2": 10.37, "r²SCAN": {"site_without_the_guest": {"neighbours": "3 Ti at a mean 2.86 Å, 6 Al at a mean 2.89 Å and 3 Sc at a mean 2.92 Å", "Voronoi_volume_A3": 17.1}, "guest_to_neighbours_A": {"Al": [2.72, 2.72, 2.79, 2.79, 2.94, 2.94], "Ti": [2.81, 2.95, 2.95], "Sc": [2.89, 2.89, 2.93]}, "guest_Voronoi_volume_A3": 16.5, "largest_move_of_the_host_A": 0.07, "segregation_energy_eV": 0.49}}], "lowest_form": {"segregation_energy_eV": {"r²SCAN": 0.25, "PBEsol": 0.26, "RPBE": 0.25}, "agreement": "The methods agree on the sign. In r²SCAN, PBEsol and RPBE the guest prefers the bulk. They span 0.01 eV, or 4% of the largest."}, "cohesion": {"method": "The cell is parted between its two materials by 13 Å of vacuum, with a dipole correction, and relaxed. The change in the work of separation is the guest's energy on the faces less that in its lowest form at the interface (Rice and Wang's measure), so a positive one strengthens it and a negative one embrittles it. This is ideal brittle parting, with no plasticity, and it matters only as far as the guest gathers there. r²SCAN relaxed 2 of the potential's forms on the faces. The two materials stay joined at the cell's second interface.", "lab_check": "This sort missed its lab check, of the sign of a guest's effect on adhesion. With the guest in the lowest form that counted on either face, r²SCAN (in some cases r²SCAN+rVV10) had the right sign in 12 of 13 cases where it lowers a measured adhesion, and in 6 of 11 where it raises one (3 of 11 before we found values on oxides' faces unsound, and stopped counting them). With the guest kept on the wire's face those were 9 of 13 and 9 of 11. Most of the measurements are loose, and a bare face can be far more reactive than a real one.", "doubts": ["Some of these results are doubtful; see the notes after them."], "with_the_guest_on_the_face_of_the_wire": {"form": "in place of Al, 2.5 Å beneath the outermost plane of the face of Al3Sc", "r²SCAN": {"site_without_the_guest": {"neighbours": "8 Al at a mean 2.92 Å and 4 Sc at a mean 2.88 Å", "Voronoi_volume_A3": 17.3}, "guest_to_neighbours_A": {"Al": [2.79, 2.8, 2.82, 2.83, 2.86, 2.86, 2.88, 2.89], "Sc": [2.88, 2.91, 2.92, 2.93]}, "guest_Voronoi_volume_A3": 16.6, "largest_move_of_the_host_A": 0.12, "guest_Bader_charge_e": -0.94, "change_in_work_function_eV": -0.03, "segregation_energy_eV": 0.46}, "change_in_work_of_separation_eV_per_guest": {"r²SCAN": 0.21, "PBEsol": 0.19, "RPBE": 0.21}, "at_this_coverage": {"r²SCAN": {"J_m2": 0.04, "percent_of_the_clean_work": 1.1}}, "agreement": "The methods agree on the sign. In r²SCAN, PBEsol and RPBE it raises the work of this parting, which may not be the easiest. They span 0.02 eV, or 10% of the largest."}, "with_the_guest_on_the_face_of_the_other_material": "No form there counted, so there's no value, though that parting may be the easier one.", "notes_on_the_results": {"doubts": ["In r²SCAN, PBEsol and RPBE, on the faces, the cell without the guest is magnetic, and the guest can change its moments.", "The clean Al3Sc parts more easily within itself, so this isn't where the joint would break, and its own atoms may also gain by staying on the other face."]}}, "structure": {"about": "The lowest form at the interface, relaxed in r²SCAN, in Å, from the guest outwards. The interface is normal to z.", "cell": [[8.669, 5.005, 0.0], [-8.669, 5.005, 0.0], [-2.89, 1.668, 23.633]], "atoms": "Cu 0.00 0.00 0.00; Al 1.39 -2.40 -0.01; Al 2.78 0.00 -0.02; Sc -1.46 0.84 2.27; Al 0.02 -1.61 2.33; Al 1.41 0.79 2.33; Al -0.02 1.64 -2.35; Al -1.43 -0.81 -2.35; Al -2.87 0.00 -0.03; Al -1.44 2.49 -0.03; Sc 1.44 2.54 -0.04; Sc -1.48 -2.52 -0.04; Sc 1.44 -0.83 -2.41; Al 2.83 -1.64 2.38; Al 2.86 1.68 -2.40; Al -0.02 -3.32 -2.40; Al -0.07 3.37 2.37; Al -2.95 -1.63 2.37; Al -2.92 1.68 -2.41; Ti -0.01 0.01 4.75; Sc 4.31 0.84 2.25; Sc 4.31 -2.49 -0.05; Al -4.35 -2.47 -0.02; Al 4.31 -0.83 -2.41; Al 2.88 -3.32 -2.41; Al -2.87 3.37 2.37; Al -4.35 0.80 2.37; Al 1.43 4.17 -2.41; Sc -4.35 -0.82 -2.38; Al -2.90 -3.32 -2.41; Al 1.43 0.85 -4.76; Al -0.02 -1.66 -4.76; Sc -1.46 0.84 -4.77; Ti 1.43 2.50 4.55; Ti -1.46 -2.49 4.55; Ti 1.42 -2.48 4.76; Ti 2.86 0.01 4.76; Ti -1.46 2.52 4.76; Ti -2.92 0.00 4.77; Al -5.77 0.01 -0.02; Al 5.77 -0.01 -0.02; Al -0.01 3.34 -4.75; Al -2.90 -1.66 -4.75; Al 2.88 -1.67 -4.77; Al -5.75 -1.63 2.37; Al 2.87 3.34 -4.76; Sc 4.32 0.84 -4.79; Sc 1.43 -4.16 -4.79; Al -4.35 0.84 -4.76; Ti -4.35 2.51 4.57; Ti -4.35 -2.48 4.76; Ti -0.03 5.01 4.76; Al -0.04 0.02 -7.16; Ti -1.46 -0.85 6.98; Ti 0.01 1.69 6.98; Ti 1.42 -0.82 7.09; Ti 5.77 0.01 4.76; Ti -5.79 0.00 4.76; Al 7.20 0.79 2.37; Sc -7.25 0.85 2.25; Sc 7.21 -0.83 -2.38; Al 5.76 -1.66 -4.76; Sc 1.43 2.51 -7.13; Sc -1.46 -2.50 -7.13; Al -2.89 0.02 -7.15; Al -1.46 2.49 -7.15; Al 2.89 0.02 -7.16; Al 1.43 -2.52 -7.16; Ti -0.04 -3.31 6.98; Ti 2.85 1.70 6.98; Ti -2.93 1.70 6.99; Ti 1.43 4.15 6.98; Ti -2.88 -3.31 6.98; Ti 4.31 -0.85 6.98; Ti -4.35 -0.82 7.10; Ti -1.47 4.18 7.10; Al 8.63 0.00 -0.02; Al 7.21 0.84 -4.76; Sc 4.32 -2.50 -7.13; Al 4.32 2.49 -7.16; Al 0.00 -4.99 -7.15; Al 5.74 0.02 -7.16; Ti -5.78 1.69 6.98; Al -5.82 0.02 -7.16; Ti 0.00 -0.01 9.46; Sc 1.42 -0.83 -9.44; Al -0.07 1.65 -9.56; Al -1.47 -0.77 -9.56; Ti 1.42 2.51 9.35; Ti -1.47 -2.50 9.35; Ti 2.84 -0.01 9.46; Ti 1.42 -2.46 9.46; Ti -1.47 2.54 9.46; Ti -2.93 -0.01 9.46; Al -2.86 1.65 -9.56; Al 2.92 1.65 -9.56; Al 0.03 -3.36 -9.56; Sc -4.35 -0.83 -9.44; Al 4.31 -0.77 -9.56; Al 2.82 -3.36 -9.56; Ti -4.36 2.51 9.35; Ti -0.05 5.00 9.46; Ti -4.36 -2.47 9.46; Ti -5.78 -0.01 9.46; Ti 5.78 -0.01 9.46; Al 5.71 1.65 -9.56; Ti -0.01 1.68 11.68; Ti -1.47 -0.84 11.68; Sc 7.20 -0.83 -9.44; Al -7.24 -0.77 -9.56; Ti 1.42 2.51 -11.75; Ti -1.47 -2.49 -11.75; Ti 2.86 1.68 11.68; Ti -0.03 -3.32 11.68; Ti -2.92 1.68 11.68; Ti 4.31 -0.84 11.68; Ti 1.42 4.17 11.68; Ti -2.90 -3.32 11.68; Ti 4.31 -2.49 -11.75; Ti -5.79 1.68 11.68"}, "run_times": ["relaxations with the learned potential PET-MAD, which propose the guest's sites, 3 runs (108 to 120 atoms): 52 to 171 s each on 16 vCPUs (AMD EPYC, Intel Xeon).", "r²SCAN relaxation, 6 runs (108 to 120 atoms): 72 to 452 s each on 8 vCPUs (AMD EPYC, Intel Xeon).", "r²SCAN single point, with a search for lower electronic states, in the DFT code, 2 runs (108 atoms): 221 to 352 s each on 8 vCPUs (AMD EPYC).", "PBEsol stresses of the perfect crystal, for its lattice, in the DFT code (4 atoms): 5 s on 16 vCPUs (AMD EPYC).", "PBEsol single point, with a search for lower electronic states, in the DFT code, 4 runs (108 to 120 atoms): 75 to 934 s each on 8 vCPUs (AMD EPYC, Intel Xeon).", "RPBE stresses of the perfect crystal, for its lattice, in the DFT code (4 atoms): 5 s on 16 vCPUs (AMD EPYC).", "RPBE single point, with a search for lower electronic states, in the DFT code, 4 runs (108 to 120 atoms): 71 to 694 s each on 8 vCPUs (AMD EPYC, Intel Xeon).", "r²SCAN single point, with a search for lower electronic states, in the DFT code, 3 runs (120 atoms): 653 to 2,486 s each on 16 vCPUs (AMD EPYC, Intel Xeon).", "r²SCAN relaxation, in which at least one calculation stopped for want of memory, 4 runs: 308 to 798 s each on 8 vCPUs (AMD EPYC 9755, Intel Xeon).", "r²SCAN relaxation, 4 runs (120 atoms): 19 to 25 s each on one H100.", "r²SCAN single point, with a search for lower electronic states, in the DFT code, 3 runs (120 atoms): 87 to 118 s each on one H100.", "PBEsol single point, with a search for lower electronic states, in the DFT code, 2 runs (120 atoms): 47 to 53 s each on one H100.", "RPBE single point, with a search for lower electronic states, in the DFT code, 2 runs (120 atoms): 49 s each on one H100."]}